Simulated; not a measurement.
{"formula": "C10H18AuClCuN4O4", "space_group": "C222_1", "property": "electric field gradients and quadrupole couplings", "method": {"name": "r²SCAN+rVV10", "program": "dft", "known_error": "These runs use the DFT code's usual PAW data, as the ground state did."}, "notes": ["The gradients are for atoms at rest. Vzz is the tensor's principal value of largest size. A coupling is the size of eQVzz/h, for the isotope's tabulated quadrupole moment Q (Stone, IAEA, INDC(NDS)-0833, 2021). A site's number counts its element's sites in the structure's order.", "Spin–orbit coupling is left out, which can move the gradients at and beside Au. In our tests it moved some heavy elements' by next to nothing, and Bi's in Bi₂Se₃ by over half.", "The gradients are those of the magnetic state, whose order, uneven filling of the orbitals or slight distortion can give a site a gradient or an asymmetry that the structure's symmetry forbids. Where it makes a site's atoms differ, the largest is given. An NQR line leaves out the hyperfine field of that order, which would split it.", "Our tests had no ²H, and no ¹⁴N in a molecule. Where water or a CH₃, NH₃ or NH₄ group turns, a measured coupling is an average, and can be far smaller.", "The remaining notes are on the crystal's structure and ground state.", "Without a U, the gap in r²SCAN+rVV10 of a compound with moments on an open d shell can be several times too narrow.", "r²SCAN+rVV10 can choose the wrong magnetic order, or give one to a crystal that really has none."], "caution": "Some of these results are doubtful; see the notes after them.", "structure": {"cell": {"a": 7.033, "b": 17.453, "c": 12.605}, "sites": [["N", "8c", 0.0143, 0.1468, 0.1415], ["N", "8c", 0.0188, 0.3125, 0.1417], ["H", "8c", 0.0372, 0.2447, 0.4926], ["H", "8c", 0.0389, 0.3442, 0.5182], ["H", "8c", 0.0436, 0.4557, 0.4452], ["H", "8c", 0.01, 0.4205, 0.8482], ["H", "8c", 0.1625, 0.3153, 0.1294], ["H", "8c", 0.1754, 0.4553, 0.1233], ["H", "8c", 0.1947, 0.4683, 0.6966], ["H", "8c", 0.1961, 0.3832, 0.3011], ["H", "8c", 0.2305, 0.3014, 0.4479], ["Cu", "4b", 0, 0.2262, 0.25], ["Au", "4a", 0.0119, 0, 0], ["C", "8c", 0.0123, 0.0928, 0.0882], ["C", "8c", 0.0202, 0.4563, 0.1338], ["C", "8c", 0.0392, 0.4716, 0.6938], ["C", "8c", 0.0403, 0.3846, 0.3059], ["C", "8c", 0.0774, 0.3001, 0.4607], ["O", "8c", 0.0567, 0.1758, 0.6617], ["O", "8c", 0.1576, 0.2725, 0.7819], ["Cl", "4b", 0, 0.7757, 0.25]], "relaxed_in": "r²SCAN+rVV10", "starting_structure": "a measured one from the Crystallography Open Database"}, "values": {"sites": {"N1": {"Vzz_1e21_V_per_m2": -5.69, "asymmetry": 0.02, "isotope": "14N", "quadrupole_coupling_size_MHz": 2.81, "highest_NQR_line_MHz": 2.13}, "N2": {"Vzz_1e21_V_per_m2": -5.88, "asymmetry": 0.31, "isotope": "14N", "quadrupole_coupling_size_MHz": 2.9, "highest_NQR_line_MHz": 2.4}, "H1": {"Vzz_1e21_V_per_m2": 2.68, "asymmetry": 0.07, "isotope": "2H", "quadrupole_coupling_size_MHz": 0.185, "highest_NQR_line_MHz": 0.142}, "H2": {"Vzz_1e21_V_per_m2": 2.66, "asymmetry": 0.07, "isotope": "2H", "quadrupole_coupling_size_MHz": 0.184, "highest_NQR_line_MHz": 0.141}, "H3": {"Vzz_1e21_V_per_m2": 2.67, "asymmetry": 0.03, "isotope": "2H", "quadrupole_coupling_size_MHz": 0.184, "highest_NQR_line_MHz": 0.14}, "H4": {"Vzz_1e21_V_per_m2": 2.67, "asymmetry": 0.02, "isotope": "2H", "quadrupole_coupling_size_MHz": 0.185, "highest_NQR_line_MHz": 0.139}, "H5": {"Vzz_1e21_V_per_m2": 3.02, "asymmetry": 0.1, "isotope": "2H", "quadrupole_coupling_size_MHz": 0.209, "highest_NQR_line_MHz": 0.162}, "H6": {"Vzz_1e21_V_per_m2": 2.53, "asymmetry": 0.03, "isotope": "2H", "quadrupole_coupling_size_MHz": 0.175, "highest_NQR_line_MHz": 0.132}, "H7": {"Vzz_1e21_V_per_m2": 2.61, "asymmetry": 0.02, "isotope": "2H", "quadrupole_coupling_size_MHz": 0.18, "highest_NQR_line_MHz": 0.136}, "H8": {"Vzz_1e21_V_per_m2": 2.46, "asymmetry": 0.05, "isotope": "2H", "quadrupole_coupling_size_MHz": 0.17, "highest_NQR_line_MHz": 0.13}, "H9": {"Vzz_1e21_V_per_m2": 2.65, "asymmetry": 0.08, "isotope": "2H", "quadrupole_coupling_size_MHz": 0.183, "highest_NQR_line_MHz": 0.141}, "Cu": {"Vzz_1e21_V_per_m2": -8.51, "asymmetry": 0.05, "isotope": "63Cu", "quadrupole_coupling_size_MHz": 45.3, "highest_NQR_line_MHz": 22.7}, "Au": {"Vzz_1e21_V_per_m2": -95.2, "asymmetry": 0.03, "Vzz_axis": "towards a neighbouring C", "isotope": "197Au", "quadrupole_coupling_size_MHz": 1259, "highest_NQR_line_MHz": 630}, "C1": {"Vzz_1e21_V_per_m2": -5.69, "asymmetry": 0.04}, "C2": {"Vzz_1e21_V_per_m2": 0.58, "asymmetry": 0.7}, "C3": {"Vzz_1e21_V_per_m2": 0.63, "asymmetry": 0.82}, "C4": {"Vzz_1e21_V_per_m2": 2.73, "asymmetry": 0.09}, "C5": {"Vzz_1e21_V_per_m2": 3.26, "asymmetry": 0.16}, "O1": {"Vzz_1e21_V_per_m2": 19.3, "asymmetry": 0.05, "isotope": "17O", "quadrupole_coupling_size_MHz": 11.9, "highest_NQR_line_MHz": 3.58}, "O2": {"Vzz_1e21_V_per_m2": 19.3, "asymmetry": 0.04, "isotope": "17O", "quadrupole_coupling_size_MHz": 11.9, "highest_NQR_line_MHz": 3.57}, "Cl": {"Vzz_1e21_V_per_m2": -0.23, "asymmetry": 0.58, "isotope": "35Cl", "quadrupole_coupling_size_MHz": 0.463, "highest_NQR_line_MHz": 0.244}}}, "ground_state": {"method": "r²SCAN+rVV10", "program": "dft", "energy_above_hull_meV_per_atom": 423, "magnetic_order": "antiferromagnetic", "kind_of_order_is_decided_in_this_method": false}, "notes_on_the_results": {"notes": ["Among the atoms of Au, Vzz lies along 2 different directions.", "By Löwdin's projections in the DFT code, Au's d orbitals hold 9.50 electrons, and dxy + dx²−y² − (dxz + dyz)/2 − dz² is +0.38, with z along the axis of Vzz. These counts move charge from anions to cations, so they compare only between sites with like neighbours, and to about 0.03 electron. A positive imbalance makes Vzz more positive, but uneven p orbitals, which aren't counted, often outweigh it.", "The gradient at Au is less sure than the known error says. Those of linear gold(I) were 11 to 38% too small, and those of square-planar gold(III) up to 1.9 mm/s off, most of all where the measured one is near zero.", "Where the asymmetry is near 1, Vzz's sign and axis say little.", "The remaining notes are on the crystal's structure and ground state.", "The magnetic order is undecided, since the lowest states are too close to rank with confidence. The spins lie 7.0 Å or more apart and hardly couple, so they would be paramagnetic at all but the lowest temperatures.", "The gap depends on the order: in r²SCAN+rVV10 and on the same k-points, another state, with a net moment of 1.0 μB per formula unit, has a gap that is 0.09 eV narrower."]}, "run_times": {"this_property": ["r²SCAN+rVV10 single point with electric field gradients (78 atoms, 72 k-points, spin-polarised): 4.5 min on 16 vCPUs (Intel Xeon).", "r²SCAN+rVV10 single point (78 atoms, 72 k-points, spin-polarised): 4.8 min on 16 vCPUs (AMD EPYC).", "Together these used 2.5 vCPU-hours."]}}